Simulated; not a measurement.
{"formula": "LaMnFeC2", "space_group": "I-4m2", "property": "magnetocrystalline anisotropy and orbital moments", "method": {"name": "r²SCAN with spin–orbit coupling, in the projected form, by second variation, summed by tetrahedra", "program": "dft", "known_error": "On 20 ferromagnetic metals in our tests, given their measured structures and orders, it had the measured easy direction for 16 and the anisotropy constant within a factor of two for 10, but another order can reverse its sign. r²SCAN has no unique form for spins that can tilt. On 60 random magnets with small cells, in the DFT code but with smearing, older PAW data and coarser k-meshes, the spin–orbit part in its multicollinear form, which we trust less, differed from the projected form's by a median of 21%, and had the other sign for 6. In the projected form, second variation came within 10% of self-consistent runs for 56 of the 58 of those that had both."}, "notes": ["The anisotropy field is 2K/M, the magnetic hardness is √(K/μ₀M²), and the bound on the energy product is for a coercivity as large as that field.", "The anisotropy is for 0 K, and includes the dipolar energy. We haven't tested the orbital moments against measurements.", "The remaining notes are on the crystal's structure and ground state.", "r²SCAN puts the magnetic metals Cr, Fe and Co too low in energy beside many of their compounds, so one that has been made can seem unstable, most of all where that element is among its competing phases.", "r²SCAN can give a metal moments that are too large, or that the real one lacks, and can choose the wrong order."], "values": {"anisotropy_constant_MJ_per_m3": 1.53, "anisotropy_energy_meV_per_magnetic_atom": 0.3, "easy_axis": "c", "direction_is_clear_of_the_k_point_error": true, "anisotropy_field_T": 7.7, "magnetic_hardness_parameter": 2.76, "bound_on_the_energy_product_kJ_per_m3": 50, "spin_magnetisation_T": 0.5, "orbital_moments_μB": {"spins along c": {"La": -0.009, "Mn": 0.019, "Fe": 0.028}, "spins along a": {"La": -0.011, "Mn": 0.025, "Fe": 0.038}}}, "structure": {"cell": {"a": 3.391, "c": 10.97}, "sites": [["La", "2a", 0, 0, 0], ["Mn", "2c", 0, 0.5, 0.25], ["Fe", "2d", 0, 0.5, 0.75], ["C", "4e", 0, 0, 0.344]], "relaxed_in": "r²SCAN", "starting_structure": "a calculated one from the Alexandria database"}, "ground_state": {"method": "r²SCAN", "program": "dft", "energy_above_hull_meV_per_atom": 101, "magnetic_order": "ferromagnetic"}, "notes_on_the_results": {"notes": ["Spin–orbit coupling is added to the collinear state by second variation. In r²SCAN the spin moments within atomic spheres are La −0.09, Mn 1.85, Fe 1.09, C −0.14 μB. The magnetic atoms are taken to be those of Mn and Fe.", "The easy axis is c. Spins at right angles to it, along a, cost 0.302 meV per magnetic atom more, so K = 1.53 MJ/m³, to within about 0.07 from the k-points and how they are summed.", "In meV per magnetic atom, the energy along a less that along c is made of +0.340 from spin–orbit coupling in second variation with smearing, +0.000 from removing the smearing and −0.039 from the dipolar fields between the atoms (without a sample's shape). Half the change in each element's spin–orbit energy is La +0.035, Mn +0.159, Fe +0.140, C +0.000. That splits what two elements cause together equally between them, and would add up to the first part if second order were exact.", "Orbital moments are means over a site's atoms, projected on orthogonalised (Löwdin) atomic orbitals, in second variation, and positive where parallel to the atom's spin.", "The dipolar part is summed over the spin density of the run without spin–orbit coupling. It leaves out each atom's field on itself, taking an atom to be all the points that lie nearest to it. With touching spheres as the atoms, it would be −0.036 meV per magnetic atom, in place of −0.039.", "In its projected form, r²SCAN sees the spin density only along the direction that is being tested, so a tilt of the spins away from that direction has no exchange field.", "The finest k-mesh has 4,608 points. The directions' energies are summed on it by tetrahedra, which have no smearing but converge more slowly with the k-mesh. The density, the spin and orbital moments and the elements' shares have a Gaussian smearing of 0.1 eV. The PAW data and the cutoff, of 561 eV, are the defaults of the DFT code."]}, "run_times": {"this_property": ["r²SCAN single point (5 atoms, 576 k-points, spin-polarised): 15 s on 4 vCPUs (Intel Xeon).", "NumPy and SciPy, dipolar sum over the spin density: 2 s on 4 vCPUs (Intel Xeon).", "r²SCAN single point with force-theorem magnetic anisotropy, continued from the converged state (5 atoms, 576 k-points, 4,608-point k-mesh for the non-self-consistent bands, spin-polarised): 1.8 min on 4 vCPUs (Intel Xeon).", "Together these used 8.5 vCPU-minutes."]}}